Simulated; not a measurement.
{"formula": "La2Ni3GaGe4", "space_group": "P-4m2", "property": "optical response and colour of a metal", "method": {"name": "r²SCAN", "program": "dft", "known_error": "In our tests on 21 metals, its reflectance near 633 nm missed the measured one by 4 percentage points in the median, but by 19 to 28 in copper, TiN and AuAl₂, and in an earlier test by 38 in VN."}, "notes": ["The spectrum is that of independent particles, without local fields or spin–orbit coupling. The free electrons' damping isn't calculated, but taken as 0.1 eV. The transitions between bands are smeared by 0.1 eV, and their lifetimes, which would smooth peaks and dips, are left out.", "A reflectance is a flat surface's at normal incidence, and the colour is that of its mirror reflection in daylight. They and ε are means over polarisations. The film is free-standing and has that mean ε, and the sunlight is AM1.5G. The sphere is far smaller than the wavelength, and a value for a range is a mean over photon energy.", "r²SCAN misplaces the f levels of La, so the transitions from or to them are unreliable.", "The lowest plasmon is taken as the first energy at which ε₁ rises through zero with an ε₂ under 2, or under 5 if that zero is sharp. The strongest peak of energy loss can lie far higher. Over 8 eV ε₁ often grazes zero, so the plasmon can be many eV wide, and another zero could have counted. Its energy hasn't been tested against measurement."], "structure": {"cell": {"a": 4.2, "c": 10.01}, "sites": [["La", "2g", 0, 0.5, 0.258], ["Ni", "1a", 0, 0, 0], ["Ni", "2g", 0, 0.5, 0.6171], ["Ga", "1b", 0.5, 0.5, 0], ["Ge", "1c", 0.5, 0.5, 0.5], ["Ge", "1d", 0, 0, 0.5], ["Ge", "2g", 0, 0.5, 0.8571]], "relaxed_in": "r²SCAN", "starting_structure": "a calculated one from the Alexandria database"}, "values": {"unscreened_plasma_energy_of_free_electrons_eV": 4.3, "least_unscreened_plasma_energy_over_polarisations_eV": 2.5, "polarisation_of_plasmon_and_onset": "across c", "lowest_plasmon_eV": 15.12, "interband_onset_eV": null, "reflectance_percent": {"450 nm": 45, "550 nm": 47, "633 nm": 49, "650 nm": 49}, "permittivity_at_633_nm": {"ε1": 1.7, "ε2": 16}, "interband_ε2": {"0.5 eV": 42, "0.75 eV": 27, "1 eV": 26, "1.25 eV": 21, "1.5 eV": 17, "2 eV": 16, "3 eV": 14, "5 eV": 12}, "colour_CIELAB": {"L*": 74, "a*": 1, "b*": 2, "C*": 2}, "sunlight_absorbed_by_an_opaque_piece_percent": 46, "daylight_through_a_10_nm_film_percent": 29, "width_of_hyperbolic_range_eV": 0.0, "absorption_of_a_small_sphere_in_water_um2_per_um3": {"400 to 700 nm": 15, "700 to 1350 nm": 6.8}, "mean_interband_ε2_from_800_to_2500_nm": 25}, "ground_state": {"method": "r²SCAN", "program": "dft", "energy_above_hull_meV_per_atom": 36, "magnetic_order": "none"}, "notes_on_the_results": {"notes": ["The free electrons' plasma energy is 4.30 eV (5.0 across c and 2.5 along c). The plasmon is given for light polarised across c, where the crystal conducts best. That polarisation's ε₁ first rises through zero at 1.62 eV, but with an ε₂ of 18 that is too damped to count as a plasmon. The lowest zero that is sharp, or has little loss, is the plasmon at 15.12 eV.", "For light polarised across c, the ε₂ of the transitions between bands is already over 1 at 0.3 eV, the lowest energy that is looked at, so no onset is given. A clear window, in which it stays under 1 just above the plasmon, is looked for only where the plasmon lies under 5 eV.", "At 633 nm, depending on the polarisation, it reflects 50% across c and 46% along c, a contrast of 4 points.", "The absorption of a small sphere of it in water has no strong, clear peak between 0.5 and 5 eV, but rises to 43 μm² per μm³ by 5 eV. The sphere's plasmon needs ε₁ near −3.5 and a small ε₂.", "From 4.55 eV to 5.13 eV, ε₁ is negative for one polarisation and positive for another, and that is the widest of several such stretches. But to count as hyperbolic it has to be larger in size than ε₂ in both, and no such range is 0.05 eV wide. Within that stretch it comes nearest at 4.96 eV, where ε is −3.5 + 12i across c and 1.5 + 11i along c."]}, "run_times": {"this_property": ["r²SCAN single point with independent-particle optics (10 atoms, 384 k-points, 192-point k-mesh for the optics, 166 bands, k·p interpolation between the k-points): 2.6 min on 4 vCPUs (AMD EPYC)."]}}